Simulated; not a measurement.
{"formula": "LaFeO3", "space_group": "P4mm", "property": "band gap", "method": {"name": "HSE06, without phonons or spin–orbit coupling", "program": "dft", "known_error": "In our tests on 44 magnetic insulators of 3d metals, HSE06 missed the measured gap, mostly an edge of absorption, by 0.7 eV on average, and was usually too wide."}, "notes": ["Whether the gap is direct is judged in the zone of the magnetic cell, which is twice as large as the crystal's primitive cell and folds its bands.", "Excitations within a partly filled d shell can absorb light far below this gap.", "The remaining notes are on the crystal's structure and ground state.", "r²SCAN+U can choose the wrong magnetic order, or give one to a crystal that really has none."], "caution": "The crystal's structure or ground state is in some doubt; see the notes after the results.", "structure": {"cell": {"a": 3.918, "c": 3.948}, "sites": [["La", "1a", 0, 0, 0], ["Fe", "1b", 0.5, 0.5, 0.4708], ["O", "1b", 0.5, 0.5, 0.9615], ["O", "2c", 0.5, 0, 0.4462]], "relaxed_in": "r²SCAN+U (U = 2.5 eV on Fe)", "starting_structure": "a calculated one from the Open Quantum Materials Database"}, "values": {"band_gap_eV": 3.71, "gap_type": "indirect", "least_direct_gap_eV": 3.83, "sizes_of_the_largest_moments_within_atomic_spheres_μB": {"Fe": 3.91}}, "measured": ["Measured on LaFeO3 (Pnma): ordered moment 4.6 μB (for Fe).", "Measured on LaFeO3 (orthorhombic perovskite, Pnma): ordered moment 4.6 μB (for Fe)."], "ground_state": {"method": "r²SCAN+U", "program": "dft", "energy_above_hull_meV_per_atom": 69, "band_gap_eV": 2.7, "magnetic_order": "antiferromagnetic"}, "notes_on_the_results": {"notes": ["The remaining notes are on the crystal's structure and ground state.", "The crystal's relaxation moved far from the starting structure.", "The crystal lies 69 meV per atom above another structure of this formula, a measured one (COD 1561805) in space group Pnma."]}, "run_times": {"this_property": ["HSE06 single point with band energies, 2 runs (10 atoms, 75 k-points, spin-polarised): 23 s (bands at 1 k-point) and 44 s (bands at 8 k-points) on 16 vCPUs (Intel Xeon)."]}}